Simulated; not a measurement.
{"formula": "Li5TlO4", "space_group": "P4_2/nmc", "property": "point defect", "of": {"defect": "Sn on Tl's site"}, "method": {"name": "r²SCAN supercell at one k-point, searched from several starting structures in PBEsol, corrected for its size, and set against HSE06's band edges", "program": "VASP 6.6.1, with our DFT code for the band edges and the permittivity, and pydefect 0.10.1 for the correction"}, "notes": ["Charges from +1 to −1 were calculated, in a supercell of 160 atoms whose images lie 9.4 Å apart. There, at one mean-value k-point, away from Γ, VASP relaxed ten defect structures with PBEsol, and then, with r²SCAN, the best at each charge that the defect held. A relaxation stops, often at its first step in the second functional, once it is predicted to gain under 4 meV more in the first or 8 meV in the second, and that gain is counted. One that runs out of steps may have up to 50 meV left. The size correction (after Kumagai and Oba) uses a static permittivity of 9.1 to 12.4 by axis.", "Only the nearest neighbours are listed, so longer bonds may be left out. In such a compound of Tl, HSE06's gap may be too wide as well as too narrow, and the levels' depths err with it. The edges' error also passes into the formation energies of charged states, and of those with a shallow or localised carrier.", "The remaining notes are on the crystal's structure and ground state.", "The gap in r²SCAN is typically 20 to 30% too narrow, by our tests."], "caution": "Some of these results are doubtful; see the notes after them.", "structure": {"origin_choice": 2, "cell": {"a": 13.197, "c": 4.707}, "sites": [["Li", "2a", 0.75, 0.25, 0.75], ["Li", "2b", 0.75, 0.25, 0.25], ["Li", "4d", 0.25, 0.25, 0.1543], ["Li", "8f", -0.0113, 0.0113, 0.25], ["Li", "8f", 0.1204, 0.8796, 0.25], ["Li", "16h", 0.11, 0.1413, 0.6849], ["Tl", "8g", 0.25, 0.5231, 0.7113], ["O", "8g", 0.25, 0.1338, 0.9117], ["O", "8g", 0.25, 0.6359, 0.0238], ["O", "16h", 0.0101, 0.1143, 0.9699]], "relaxed_in": "r²SCAN", "starting_structure": "a measured one from the Crystallography Open Database"}, "values": {"host_band_gap_eV": 3.3, "stable_charges": [1, 0], "further_charges_may_be_stable": true, "transition_levels": [{"charges": "+1/0", "above_valence_band_eV": null, "below_conduction_band_eV": null}], "formation_energy_with_fermi_level_at_valence_band_top_eV": {"+1": -1.22, "0": null}, "formation_energy_with_fermi_level_in_mid_gap_eV": 0.44, "growth_for_these_energies": {"favours_the_defect": "most", "chemical_potentials_from_elements_at_0_K_eV": {"Sn": -4.09, "Tl": -0.44}, "in_equilibrium_with": ["solid Tl₂O from the Materials Project", "solid Li₂SnO₃", "solid Li₈SnO₆ from the Materials Project"]}, "unpaired_electrons": {"+1": 0, "0": 1}}, "ground_state": {"method": "r²SCAN", "program": "our DFT code", "energy_above_hull_meV_per_atom": 0, "magnetic_order": "none"}, "notes_on_the_results": {"notes": ["Aligned by the mean electrostatic potential, HSE06's valence-band top lies 0.77 eV below r²SCAN's, and its conduction-band bottom 0.30 eV above r²SCAN's, whose gap is 2.24 eV with the supercell's settings. These values leave out spin–orbit coupling, which hardly changes the ground state's gap. Unless it is said below, a deep level stays put while those edges move, so its depth changes by that edge's shift.", "It isn't known whether the defect can turn negative.", "At a charge of +1, it has 4 O at 1.96 to 2.03 Å, where Tl had 4 O at 2.09 to 2.28 Å. At a charge of 0 the defect has the localised electron. 30% of its orbital is on one Tl, with 52% in all on four O nearby. The Tl's 4 bonds to O, of 2.09 to 2.28 Å, lengthen by 0.13 Å.", "The following capture's numbers are only for information, and aren't settled, since the energy of one of its two charges isn't. At a charge of 0 the defect can capture a hole from the valence-band top, which frees 2.94 eV. The atoms then move, by 2.0 amu^½ Å in mass-weighted distance, and give 0.94 eV to phonons, so the emission peaks at 2.00 eV. Of that relaxation, 0.27 eV is the correction for the cell's size, mostly for the ions' polarisation beyond it. The motion and its forces are only those within the cell. By the forces that set off that motion, the phonons' mean energy is 65 meV, and so the Huang–Rhys factor is 14. That makes the band 0.58 eV wide at half its height in the cold, and 0.63 eV at 300 K. The two states' parabolas cross 1.1 eV up, which is the classical barrier to capture without light. Any error in HSE06's gap passes into these energies.", "At a charge of −1 the extra electrons spread widely from each of the search's usual starting structures that settled in PBEsol, whose conduction band lies too low. So four distorted starting structures were relaxed again at a k-point where that band lies 0.53 eV higher. None gave a settled structure with those electrons localised in the gap. A DX centre isn't ruled out.", "At a charge of 0 the electron is loosely trapped. In our tests such ones came out up to 1.1 eV deeper than in HSE06, so that charge's energy and levels aren't settled.", "These numbers aren't settled, and are only for information. With the Fermi level at the valence-band top, the formation energy came out at 1.72 eV at a charge of 0. A localised carrier's energy is from an orbital of the distorted cell without it, and moves with its band edge from r²SCAN to HSE06. Counted from the valence-band top, the runs put the level (+1/0) at 2.94 eV.", "O₂ is taken as no richer than at 1000 K and 1 bar, and all else is at 0 K. With the Fermi level less than 1.22 eV above the valence-band top its energy is below zero, so it would form until it had pushed the Fermi level back."], "on_the_method": {"known_error": "Twenty donors' levels were 0.15 eV from measured ones on average, but the seven deeper than 0.1 eV were 0.4 off and the worst 1.4; formation energies were 0.5 eV off for Schottky and Frenkel pairs, nearly all in halides, and a like calculation of neutral oxygen vacancies was 0.8 eV off."}}, "run_times": {"this_property": ["Our DFT code, HSE06 single point with band energies (80 atoms, 12 k-points, bands at 2 k-points): 6.7 min on 32 vCPUs (Intel Xeon).", "Our DFT code, r²SCAN single point with band energies (80 atoms, 32 k-points, bands at 4 k-points): 31 s on 16 vCPUs (Intel Xeon).", "Our DFT code, r²SCAN DFPT Γ-point phonons, permittivity and Born charges with their ground state (80 atoms, 16 k-points, further k-points of its own for the field's response): 6.9 min on 16 vCPUs (Intel Xeon).", "pydefect, finite-size charge corrections, 14 runs: 3 to 20 s each on 4 vCPUs, summing to 86 s.", "Its runs, timed or not, include those on the perfect crystal, and any on an element, but not those behind its hull of competing phases."]}}